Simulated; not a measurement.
{"formula": "Fe2Rh6Ir", "space_group": "C2/m", "property": "magnetic moments under pressure", "method": {"name": "r²SCAN, from cells of slightly less and more volume with the shape and atoms relaxed, at 0 K", "program": "dft", "known_error": "In our tests of r²SCAN on three strongly magnetic metals, the net moment's fall with pressure was within 12% of the measured one in two of them, but three times too small in YFe₂, and in 29 crystals whose d ln m/d ln V was 1 or more, another meta-GGA found no magnetic order in half, and typically differed by a factor of two in the rest."}, "notes": ["The values leave out spin–orbit coupling.", "The remaining notes are on the crystal's structure and ground state.", "r²SCAN puts the magnetic metals Cr, Fe and Co too low in energy beside many of their compounds, so one that has been made can seem unstable, most of all where that element is among its competing phases.", "r²SCAN can give a metal moments that are too large, or that the real one lacks, and can choose the wrong order."], "values": {"log_moment_slope_with_log_volume": 1.3, "hydrostatic_bulk_modulus_GPa": 250}, "structure": {"cell": {"a": 13.905, "b": 2.697, "c": 7.204, "beta": 115.38}, "sites": [["Fe", "4i", 0.1471, 0, 0.6632], ["Rh", "4i", 0.19, 0, 0.3332], ["Rh", "4i", 0.3339, 0, 0.0052], ["Rh", "4i", 0.48, 0, 0.6629], ["Ir", "2a", 0, 0, 0]], "relaxed_in": "r²SCAN", "starting_structure": "a calculated one from the Alexandria database"}, "ground_state": {"method": "r²SCAN", "program": "dft", "energy_above_hull_meV_per_atom": 73, "magnetic_order": "antiferromagnetic"}, "notes_on_the_results": {"notes": ["With 2% less and more volume (steps of 0.02 in ln V), and the shape and atoms relaxed, in the same magnetic order, the pressure changes by +5.26 and −4.75 GPa, which is a bulk modulus of 250 GPa. Each 1% of volume changes a by 0.33%, b by 0.34% and c by 0.33%, and the angles too.", "The integral of the spin density's size, which is 1.00 μB per atom, changes by −2.52% when squeezed and by +2.68% when stretched, so d ln m/d ln V is 1.30."]}, "run_times": {"this_property": ["r²SCAN relaxation in a fixed cell, 9 runs (18 atoms, 400 k-points, spin-polarised): from 69 s (2 steps) to 3.7 min (4 steps) on 16 vCPUs (Intel Xeon), summing to 22 min."]}}